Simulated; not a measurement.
{"formula": "InIrO4", "space_group": "I4_1md", "property": "relaxed structure and formation energy", "method": {"name": "r²SCAN", "program": "Our DFT code, and our DFT code for spin–orbit coupling, in r²SCAN's locally collinear form", "known_error": "On oxides and halides in our tests, it missed measured formation enthalpies by 0.07 eV per atom and volumes by 1% on average. Its competing phases and elements may have used any of our builds. Put on one zero, their energies agreed within 0.13 meV per atom in nine of ten, but about one magnetic run in fifty ended in another state."}, "notes": ["A learned potential took the relaxation's first steps, and DFT finished it. No distortion of lower symmetry was looked for, except any that an order of spins or orbitals brings, so the crystal may be unstable against one.", "The hull is built from a list of measured and predicted phases of these elements, in the same method. Most of those were relaxed by a learned potential and then loosely by DFT, which in a few left the potential's cell as it was.", "In our tests the cohesive energies of 22 transition metals missed by 0.4 eV per atom on average, and a compound carries its elements' errors in proportion.", "A label such as O1 counts that element's sites, in the structure's order.", "The formation energy is relative to tetragonal In, fcc Ir and O₂ molecules.", "Without a U, r²SCAN can turn an insulating oxide or halide with moments into a metal.", "The magnetic orders were compared without spin–orbit coupling, which is strong on Ir, and can change which is lowest.", "r²SCAN can give a metal moments that are too large, or that the real one lacks, and can choose the wrong order."], "caution": "Some of these results are doubtful; see the notes after them.", "values": {"formation_energy_eV_per_atom": -1.183, "energy_above_hull_meV_per_atom": 65, "cohesive_energy_eV_per_atom": 4.66, "band_gap_eV": 0.0, "states_at_fermi_level_per_eV_per_atom": 0.06, "unenhanced_sommerfeld_coefficient_mJ_per_K2_per_mol_of_atoms": 0.13, "density_g_per_cm3": 8.72, "volume_Å3_per_atom": 11.78, "magnetic_order": "antiferromagnetic", "kind_of_order_is_decided_in_this_method": true, "net_moment_μB_per_formula_unit": 0.0, "formation_energy_with_spin_orbit_eV_per_atom": -1.203, "band_gap_with_spin_orbit_eV": 0.0, "states_at_fermi_level_with_spin_orbit_per_eV_per_atom": 0.08, "dimensions_of_bonding": 3, "is_polar": true, "nearest_neighbours_Å": {"Ir–O": 1.91, "In–O": 2.06}, "neighbours": {"In": "6 O (2 at 2.06, 2 at 2.13 and 2 at 2.19 Å) [InO₆ octahedron, angles 71 to 108°]", "Ir": "6 O (2 at 1.91, 2 at 1.98 and 2 at 2.05 Å) [IrO₆ octahedron, angles 80 to 100°]", "O1": "1 Ir at 1.91 Å and 2 In at 2.06 and 2.13 Å", "O2": "2 Ir at 1.98 and 2.05 Å and 1 In at 2.19 Å"}, "shortest_distances_of_other_pairs_Å": {"In–Ir": 3.2, "In–In": 3.67, "Ir–Ir": 3.67}, "lowest_mixture_of_other_formulas": [{"formula": "IrO2", "space_group": "P4_2/mnm", "share_of_atoms": 0.5, "formation_energy_eV_per_atom": -0.949, "structure_is_from": "the Materials Project"}, {"formula": "In2O3", "space_group": "Ia-3", "share_of_atoms": 0.417, "formation_energy_eV_per_atom": -1.851, "structure_is_from": "the Materials Project"}, {"formula": "O2", "space_group": "C2/m", "share_of_atoms": 0.083, "formation_energy_eV_per_atom": -0.028, "structure_is_from": "the Materials Project"}], "energy_above_that_mixture_meV_per_atom": 65}, "structure": {"cell": {"a": 6.583, "c": 6.524}, "sites": [["In", "4a", 0, 0, 0], ["Ir", "4a", 0, 0, 0.4911], ["O", "8b", 0, 0.1869, 0.2666], ["O", "8b", 0, 0.1999, 0.7312]], "relaxed_in": "r²SCAN", "before_relaxation": {"source": "a calculated one from the Alexandria database", "space_group": "I4_1md", "cell": {"a": 6.654, "c": 6.6}, "sites": [["In", "4a", 0, 0, 0], ["Ir", "4a", 0, 0, 0.4906], ["O", "8b", 0, 0.1876, 0.2654], ["O", "8b", 0, 0.2003, 0.7293]]}}, "notes_on_the_results": {"notes": ["The values with spin–orbit coupling rest on a further run, with no atom moved and the spins started along c. All the others leave it out. In our tests on six compounds, our DFT code and VASP differed by 0.01 eV per atom on average in the coupling's effect on the formation energy. The states vary steeply with energy near the Fermi level, so their average can be far from the density at that level itself.", "The states at the Fermi level are averaged over about 0.1 eV. Its bands overlap so little that this average may be what gives it most of them, so they and the Sommerfeld coefficient are only rough.", "Through its 6 O, In shares edges with 2 Ir, and corners with 4 In (In–O–In 122°) and 4 Ir. Through its 6 O, Ir shares edges with 2 In, and corners with 4 In and 4 Ir (Ir–O–Ir 132°).", "Another structure of this formula, one from OQMD in space group P2_1/c, lies 40 meV per atom below the crystal. That structure has a formation energy of −1.224 eV per atom and 11.7 Å³ per atom, and is listed with 12 atoms in its primitive cell. On its own mesh of k-points, that structure's gap is zero in r²SCAN (a full calculation may find another magnetic order, and a gap that differs by about 1 eV).", "It has no gap, as the valence and conduction bands overlap, by at least 0.04 eV.", "With spin–orbit coupling any gap is at most 0.05 eV.", "By the formula's charges, its Ir has four 5d electrons, and in an octahedron spin–orbit coupling usually leaves such an ion with no moment (J = 0). So the real crystal may well have no moments on Ir, and no order of them. In our tests K₂OsBr₆ and Ba₂YIrO₆ kept their moments even with the coupling, though both are really non-magnetic (Warzanowski et al., doi:10.1103/PhysRevB.108.125120, 2023; and Hammerath et al., arXiv:1707.06027, 2017).", "With spin–orbit coupling, Ir's spin density can point many ways within each atom, and r²SCAN has no unique form for that. The run with it takes the locally collinear form, which follows the spin's direction at each point. The gap and Ir's spin can depend strongly on that choice, and on the code. The projected form, which is our DFT code's default and takes only the spin along one axis, tends to give narrower gaps, and the multicollinear form wider ones. None is known to be the most accurate. We haven't tested this form's energies or densities of states against another code."]}, "run_times": {"relaxation_and_ground_state": ["The learned potential PET-MAD, first guess at the structure, which DFT may not use (12 atoms): 13 s on 4 vCPUs (Intel Xeon).", "Our DFT code, r²SCAN single point, 8 runs (12 atoms): from 10 s (192 k-points, light settings) to 23 s (9×9×9 k-mesh) on 4 vCPUs, summing to 2.1 min.", "Our DFT code, r²SCAN single point, 4 runs (spin-polarised): from 16 s (24 atoms, 96 k-points, light settings) to 30 s (12 atoms, 9×9×9 k-mesh) on 16 vCPUs, summing to 81 s.", "Our DFT code, r²SCAN relaxation, 6 runs (spin-polarised): from 17 s (12 atoms, 256 k-points, 5 steps) to 38 s (24 atoms, 128 k-points, 6 steps) on 16 vCPUs, summing to 2.2 min.", "Our DFT code, r²SCAN single point, 2 runs (spin-polarised, light settings): 1.8 min (24 atoms, 108 k-points) and 2.2 min (48 atoms, 64 k-points) on 16 vCPUs (AMD EPYC).", "Our DFT code, r²SCAN single point with band energies, 3 runs (12 atoms, 9×9×9 k-mesh, spin-polarised): from 22 s (bands at 18 k-points) to 88 s (bands at 792 k-points) on 16 vCPUs (AMD EPYC), summing to 2.5 min.", "Our DFT code, r²SCAN single point with band energies (12 atoms, 5×5×5 k-mesh, bands at 16 k-points, with the density of states on a finer mesh, spin-polarised): 2.3 min on 4 vCPUs (Intel Xeon).", "Our DFT code, r²SCAN+SOC single point with band energies (12 atoms, 5×5×5 k-mesh, bands at 16 k-points, with a search for the band edges over many further k-points, with the density of states on a finer mesh): 8.1 min on 4 vCPUs (Intel Xeon).", "Together these used 3.5 vCPU-hours."]}}